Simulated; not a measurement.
{"formula": "HfZrCuGe4", "space_group": "Cmcm", "property": "optical response and colour of a metal", "method": {"name": "r²SCAN", "program": "dft", "known_error": "In our tests on 21 metals, its reflectance near 633 nm missed the measured one by 4 percentage points in the median, but by 19 to 28 in copper, TiN and AuAl₂, and in an earlier test by 38 in VN."}, "notes": ["The spectrum is that of independent particles, without local fields or spin–orbit coupling. The free electrons' damping isn't calculated, but taken as 0.1 eV. The transitions between bands are smeared by 0.1 eV, and their lifetimes, which would smooth peaks and dips, are left out.", "A reflectance is a flat surface's at normal incidence, and the colour is that of its mirror reflection in daylight. They and ε are means over polarisations. The film is free-standing and has that mean ε, and the sunlight is AM1.5G. The sphere is far smaller than the wavelength, and a value for a range is a mean over photon energy.", "The lowest plasmon is taken as the first energy at which ε₁ rises through zero with an ε₂ under 2, or under 5 if that zero is sharp. The strongest peak of energy loss can lie far higher. Over 8 eV ε₁ often grazes zero, so the plasmon can be many eV wide, and another zero could have counted. Its energy hasn't been tested against measurement."], "values": {"unscreened_plasma_energy_of_free_electrons_eV": 3.63, "least_unscreened_plasma_energy_over_polarisations_eV": 2.25, "polarisation_of_plasmon_and_onset": "along a", "lowest_plasmon_eV": 17.95, "interband_onset_eV": null, "reflectance_percent": {"450 nm": 51, "550 nm": 56, "633 nm": 57, "650 nm": 57}, "permittivity_at_633_nm": {"ε1": 3.0, "ε2": 28}, "interband_ε2": {"0.5 eV": 38, "0.75 eV": 38, "1 eV": 44, "1.25 eV": 34, "1.5 eV": 31, "2 eV": 27, "3 eV": 20, "5 eV": 13}, "colour_CIELAB": {"L*": 79, "a*": 1, "b*": 4, "C*": 4}, "sunlight_absorbed_by_an_opaque_piece_percent": 42, "daylight_through_a_10_nm_film_percent": 19, "width_of_hyperbolic_range_eV": 0.0, "absorption_of_a_small_sphere_in_water_um2_per_um3": {"400 to 700 nm": 11, "700 to 1350 nm": 4.0}, "mean_interband_ε2_from_800_to_2500_nm": 37}, "structure": {"cell": {"a": 3.785, "b": 33.443, "c": 3.765}, "sites": [["Hf", "4c", 0, 0.0474, 0.25], ["Zr", "4c", 0, 0.3228, 0.25], ["Cu", "4c", 0, 0.7499, 0.25], ["Ge", "4c", 0, 0.2031, 0.25], ["Ge", "4c", 0, 0.4731, 0.25], ["Ge", "4c", 0, 0.6123, 0.25], ["Ge", "4c", 0, 0.8874, 0.25]], "relaxed_in": "r²SCAN", "starting_structure": "a calculated one, made by putting other elements into a structure from the Materials Project or the Crystallography Open Database and relaxing it with the learned potential PET-OMat"}, "ground_state": {"method": "r²SCAN", "program": "dft", "energy_above_hull_meV_per_atom": 2, "magnetic_order": "none"}, "notes_on_the_results": {"notes": ["The free electrons' plasma energy is 3.63 eV (4.3 along a, 2.3 along b and 4.0 along c). The plasmon is given for light polarised along a, where the crystal conducts best. That polarisation's ε₁ first rises through zero at 0.68 eV, but with an ε₂ of 47 that is too damped to count as a plasmon. The lowest zero that is sharp, or has little loss, is the plasmon at 17.95 eV.", "Up to 8 eV, the mean ε₂ of the transitions between bands has a local peak of 49 at 0.9 eV. For light polarised along a, the ε₂ of the transitions between bands is already over 1 at 0.3 eV, the lowest energy that is looked at, so no onset is given. A clear window, in which it stays under 1 just above the plasmon, is looked for only where the plasmon lies under 5 eV.", "At 633 nm, by axis, ε is −0.47 + 26i along a, 6.8 + 29i along b and 2.6 + 28i along c.", "The absorption of a small sphere of it in water has no strong, clear peak between 0.5 and 5 eV, but rises to 43 μm² per μm³ by 5 eV. The sphere's plasmon needs ε₁ near −3.5 and a small ε₂.", "From 0.92 eV to 1.48 eV, ε₁ is negative for one polarisation and positive for another, and that is the widest of several such stretches. But to count as hyperbolic it has to be larger in size than ε₂ in both, and no such range is 0.05 eV wide. Within that stretch it comes nearest at 1.04 eV, where ε is −7.1 + 45i along a, 27 + 35i along b and −9.4 + 45i along c."]}, "run_times": {"this_property": ["r²SCAN single point with independent-particle optics (14 atoms, 252 k-points, 205 bands, k·p interpolation between the k-points): 4.0 min on 4 vCPUs (AMD EPYC)."]}}